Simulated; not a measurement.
{"formula": "BaPd2Sb2", "space_group": "P2_1/m", "property": "Mössbauer parameters", "of": {"nucleus": "121Sb"}, "method": {"name": "r²SCAN+rVV10", "program": "dft", "known_error": "In our tests its isomer shifts missed 16 measured ones by 0.5 mm/s on average, and its quadrupole couplings missed 83 measured ones of various elements, three of them Sb's, by 10% in the median."}, "notes": ["The parameters are for atoms at rest. Velocities are for the γ ray of 37.13 keV. The coupling is eQVzz, for the ground level's tabulated quadrupole moment Q of −543 mb (Stone, IAEA, INDC(NDS)-0833, 2021). A site's number counts its element's sites in the structure's order.", "The isomer shift is against InSb, from the density at the nucleus by a straight line that is fitted to the measured shifts of 16 sites. In our tests that line put InSb itself at +0.47 mm/s, and not at zero. How well it ranks similar crystals hasn't been tested.", "Spin–orbit coupling is left out, which can move the gradients at and beside Sb. In our tests it moved some heavy elements' by next to nothing, and Bi's in Bi₂Se₃ by over half."], "values": {"sites": {"Sb1": {"isomer_shift_mm_per_s": 1.02, "quadrupole_coupling_mm_per_s": -2.31, "Vzz_1e21_V_per_m2": 5.27, "asymmetry": 0.23, "Vzz_axis": "at 80° to its shortest bond (to Pd)"}, "Sb2": {"isomer_shift_mm_per_s": -0.67, "quadrupole_coupling_mm_per_s": 10.26, "Vzz_1e21_V_per_m2": -23.4, "asymmetry": 0.07, "Vzz_axis": "along c"}}, "mean_isomer_shift_mm_per_s": 0.17}, "structure": {"cell": {"a": 4.761, "b": 4.737, "c": 10.713, "beta": 90.79}, "sites": [["Ba", "2e", 0.246, 0.25, 0.2446], ["Pd", "2e", 0.249, 0.25, 0.6234], ["Pd", "2e", 0.781, 0.25, 0.0003], ["Sb", "2e", 0.2683, 0.25, 0.8773], ["Sb", "2e", 0.7471, 0.25, 0.4998]], "relaxed_in": "r²SCAN+rVV10", "starting_structure": "a calculated one from the Alexandria database"}, "ground_state": {"method": "r²SCAN+rVV10", "program": "dft", "energy_above_hull_meV_per_atom": 0, "magnetic_order": "none"}, "notes_on_the_results": {"notes": ["By Löwdin's projections, Sb1's valence shell holds 1.54 s and 3.51 p electrons, of which the p orbital along the axis of Vzz holds 1.14 electrons, and the two across it 1.18 each on average; Sb2's valence shell holds 1.62 s and 3.35 p electrons, of which the p orbital along the axis of Vzz holds 1.28 electrons, and the two across it 1.04 each on average. These counts move charge from anions to cations, so they compare only between sites with like neighbours, and to about 0.03 electron. In our tests such counts followed large changes of a gradient, but not always those of about 10%. In a few test crystals an s electron was worth about −19 mm/s of shift, and a p electron +1."]}, "run_times": {"this_property": ["r²SCAN+rVV10 single point with electric field gradients, 2 runs (10 atoms): 39 s (756 k-points) and 97 s (1,620 k-points) on 16 vCPUs (Intel Xeon).", "r²SCAN+rVV10 single point (10 atoms, 384 k-points): 28 s on 16 vCPUs (Intel Xeon).", "Together these used 44 vCPU-minutes."]}}